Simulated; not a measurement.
{"formula": "FePdPt14", "space_group": "Amm2", "property": "magnetic ground state among collinear orders", "method": {"name": "r²SCAN", "program": "dft", "known_error": "On metals of V to Ni other than oxides and halides in our tests, it told rightly whether a magnet has a net moment or is an antiferromagnet in 82 of 96, made strong magnets' net moments 14% too large on average, and gave moments to 13 of 22 that have no magnetic order. Its competing phases and elements may have used any of our builds. Put on one zero, their energies agreed within 0.13 meV per atom in nine of ten, but about one magnetic run in fifty ended in another state."}, "notes": ["The moments are spins alone, and a site's is that within a sphere whose radius is about 0.4 of its atom's shortest bond.", "A label such as Pt1 counts that element's sites, in the structure's order.", "The values with spin–orbit coupling rest on a further run, with no atom moved and the spins started along c. All the others leave it out.", "Moments that are too large can reverse the polarisation's sign, as they do in iron.", "r²SCAN puts the magnetic metals Cr, Fe and Co too low in energy beside many of their compounds, so one that has been made can seem unstable, most of all where that element is among its competing phases.", "In our tests r²SCAN made most magnetic metals' net moments too large, a few by over half. A weak moment can be several times too large, and even a large one may not be real."], "caution": "Some of these results are doubtful; see the notes after them.", "structure": {"cell": {"a": 9.194, "b": 5.514, "c": 9.577}, "sites": [["Fe", "2a", 0, 0, 0], ["Pd", "2a", 0, 0, 0.4971], ["Pt", "2b", 0.5, 0, 0.1685], ["Pt", "2b", 0.5, 0, 0.6691], ["Pt", "4c", 0.242, 0, 0.8356], ["Pt", "4c", 0.2495, 0, 0.3339], ["Pt", "4d", 0, 0.2485, 0.2479], ["Pt", "4e", 0.5, 0.2495, 0.9189], ["Pt", "8f", 0.2439, 0.2481, 0.0832]], "relaxed_in": "r²SCAN", "starting_structure": "a calculated one from the Alexandria database"}, "values": {"magnetic_order": "ferromagnetic", "kind_of_order_is_decided_in_this_method": true, "net_moment_μB_per_formula_unit": 8.1, "magnetisation_T": 0.39, "site_moments_μB": {"Fe": 3.59, "Pd": 0.36, "Pt1": 0.32, "Pt2": 0.19, "Pt3": 0.34, "Pt4": 0.3, "Pt5": 0.39, "Pt6": 0.28, "Pt7": 0.32}, "spin_polarisation_at_fermi_level_percent": -7, "with_spin_orbit": {"sizes_of_spin_moments_μB": {"Fe": 3.58, "Pd": 0.27, "Pt": {"from": 0.09, "to": 0.3}}, "net_spin_moment_μB_per_formula_unit": 6.62}, "without_it_on_the_same_k_points": {"sizes_of_spin_moments_μB": {"Fe": 3.58, "Pd": 0.34, "Pt": {"from": 0.17, "to": 0.38}}, "net_spin_moment_μB_per_formula_unit": 7.8}, "list_of_orders": [{"order": "parallel spins", "energy_meV_per_magnetic_atom": 0}, {"order": "spins opposed in none of the Fe–Fe pairs at 5.51 Å, none at 5.53 Å and half at 9.20 Å", "energy_meV_per_magnetic_atom": 35}, {"order": "spins opposed in none of the Fe–Fe pairs at 5.51 Å, all at 5.53 Å and none at 9.20 Å", "energy_meV_per_magnetic_atom": 50}, {"order": "spins opposed in none of the Fe–Fe pairs at 5.51 Å, none at 5.53 Å and all at 9.20 Å", "energy_meV_per_magnetic_atom": 62}, {"order": "spins opposed in all of the Fe–Fe pairs at 5.51 Å, half at 5.53 Å and all at 9.20 Å", "energy_meV_per_magnetic_atom": 62}]}, "ground_state": {"method": "r²SCAN", "program": "dft", "energy_above_hull_meV_per_atom": 50}, "notes_on_the_results": {"notes": ["By their coarse meshes of k-points, the list's energies can be several meV off.", "The polarisation is averaged over about 0.1 eV, and is negative since it favours the minority spin.", "This is the lowest state found from nine collinear starts. The list's distances and energies, per Fe, are from rougher runs with fewer k-points, on the structure relaxed from parallel spins. With the two compared states relaxed and with the full k-points, the best other state of short period (spins opposed in none of the pairs at 5.51 Å, all at 5.53 Å and none at 9.20 Å) lies 37 meV per Fe higher. An order that turns over less often, as with two layers up and two down, or unevenly, as with one spin in four, lies closer to parallel spins, at +35 meV per Fe in the rougher runs, but isn't counted as the best other state. The list leaves out further states, from +73 up."]}}